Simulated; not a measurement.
{"step": "CH2NH* → CH2* + NH*", "face": "Al₃Ti(110)", "about": "Part of a network of reactions for the thermal atomic layer deposition of Al3Ti on itself. The slab was cut from the crystal at rev-vdW-DF2's lattice (a = 3.833, c = 8.610 Å), and is 8.1 Å thick, with its lowest 57% of atoms held and Al outermost. In rev-vdW-DF2 it had the lowest surface energy of 23 endings of 9 low-index faces that aren't polar, each in its smallest cell, at chemical potentials midway between those of the film's equilibria with its two neighbouring solids. In rev-vdW-DF2's tests of this slab with Cl, CO and an adatom, a finer k-mesh than the energies' moved an energy of adsorption by up to 0.03 eV (1.9%), a wider cell (where the site was the same) by 0.007 eV (0.5%), and more held layers by 0.07 eV (4.5%), where the percentages are of those energies' mean size.", "method": "Plane-wave PAW DFT in our DFT code. rev-vdW-DF2 made the structures and vibrations, from starts that learned potentials proposed, and r²SCAN+rVV10, optB88-vdW and RPBE are single points on those structures. optB88-vdW is close kin to rev-vdW-DF2, so their agreement shows little, and RPBE has no dispersion, so it binds large fragments too weakly. A star marks what is adsorbed. Each fragment is alone in its cell on a clean face, where a film that grows is crowded and rough. Energies are electronic, with no zero-point energy unless they say so. The slab is Al66Ti18, with its lowest 48 atoms held, in a cell of 1.40 nm² by 25 Å, with a dipole correction. Its k-mesh is 2×2 shifted for structures and 3×3 shifted for energies, which are extrapolated from a Gaussian smearing of 0.2 eV. Each energy had a search for lower electronic states. rev-vdW-DF2's also tested for a magnet, and the other methods have spin only where it found one. Wavenumbers are with the slab held still, so by the reduced mass the stretch of a bond to one of its atoms is too low, by up to about half where that atom is much the lighter. Reactants and products are each at their lowest found, and apart, from runs that aren't among those timed here. Free molecules and solids were relaxed in rev-vdW-DF2 too, in cells and meshes of their own, and each method has one cutoff for them and the slab. Atoms count as bonded within 1.22 times the sum of their covalent radii plus 0.1 Å, and hollows of different stacking aren't told apart.", "search": "The learned potential PET-MAD began 18 scans and 40 guesses with the bonds half made, and refined the lowest, which it also tried at 24 other places. Another learned potential climbed from 32 copies of the lowest tops. DFT tried 3 of the lowest paths, and a lower one may exist. Moves between sites and conformers are taken to be faster than the step. One calculator jumped between all these structures, which is the likely cause of any warning on its trajectory's energy.", "known_errors": ["Against 15 barriers of small molecules on Ru, Rh, Ir and NiAl, derived from measurements (three are those of functionals that match molecular beams, one of them RPBE), the mean absolute error was 0.41 eV (46% of the mean size) in rev-vdW-DF2, 0.50 (55%) in r²SCAN+rVV10, 0.35 (39%) in optB88-vdW and 0.16 (18%) in RPBE. On average rev-vdW-DF2 put the 7 from the gas 0.56 eV (77%) too low, the 5 splittings on the surface 0.29 eV (31%) too low and the 3 recombinations 0.28 eV (22%) too high. In rev-vdW-DF2, 29 differences between them of over 0.2 eV (0.87 on average) were 58% off, and 86% had the right sign. So rev-vdW-DF2 missed our pass mark (0.2 eV and 25%, with differences under 50% off and 85% right in sign). RPBE met it. Trends between faces are barely tested. No measured case had a halogen, a precursor or a large ligand, or was on Mo or a silicide.", "A random 162 steps were searched again on PET-MAD alone, about three times as hard and from another seed. In rev-vdW-DF2 its top was over 0.1 eV lower (about 14% of a typical barrier) in 24, and that much higher in 11. Only 10 of the lower ones were converged saddles that lead to the products, and those were at most 0.5 eV lower.", "As a test of the program alone, VASP made r²SCAN+rVV10 single points on the same structures for 1099 steps of smaller fragments without spin. Its barriers differed from our DFT code's by a mean 0.004 eV (0.6% of their mean size), and by at most 0.03."], "outcome": "The top is a saddle that was converged on DFT's forces, with a negative curvature along its mode. DFT relaxations from its two sides gave the structures before and after it. Those could stop at 0.05 eV/Å, so either may be a shelf and no true minimum.", "top_above_the_reactants_eV": {"rev-vdW-DF2": 0.97, "r²SCAN+rVV10": 0.94, "optB88-vdW": 1.0, "RPBE": 1.06, "range": "0.12 eV, 12% of their mean size (0.06 eV without RPBE)"}, "top_above_the_free_molecule_eV": {"rev-vdW-DF2": -0.62, "r²SCAN+rVV10": -0.73, "optB88-vdW": -0.64, "RPBE": 0.24, "range": "0.97 eV, 174% of their mean size (0.11 eV without RPBE)", "signs": "differ, but only by RPBE's"}, "reaction_energy_eV": {"rev-vdW-DF2": -1.08, "r²SCAN+rVV10": -1.2, "optB88-vdW": -1.14, "RPBE": -0.97, "range": "0.23 eV, 21% of their mean size (0.12 eV without RPBE)", "signs": "agree"}, "rates": {"about": "By transition-state theory, at kT/h over the highest in free energy of the top and the two sides, with no tunnelling, diffusion or count of equivalent paths. Where two fragments meet, a constant is per site, and is to be multiplied by both coverages. The adsorbate's atoms vibrate harmonically on a rigid slab, with imaginary modes and those under 50 cm⁻¹ raised to that, which understates the entropy of what is loosely bound.", "°C": [200, 300, 400], "forward": {"rev-vdW-DF2_zero_point_change_to_the_top_eV": -0.12, "rev-vdW-DF2_prefactor_over_the_top_at_300_°C_per_s": "1.3e+13", "log10_rate_constant_per_s": {"rev-vdW-DF2": [4.0, 5.7, 6.8], "r²SCAN+rVV10": [4.2, 5.8, 7.0], "optB88-vdW": [3.6, 5.3, 6.6], "RPBE": [3.0, 4.9, 6.2], "range": [1.2, 0.9, 0.8], "range_without_RPBE": [0.6, 0.5, 0.4]}}, "backward": {"rev-vdW-DF2_zero_point_change_to_the_top_eV": 0.01, "rev-vdW-DF2_prefactor_over_the_top_at_300_°C_per_s": "7.5e+12", "log10_rate_constant_per_s": {"rev-vdW-DF2": [-9.0, -5.2, -2.5], "r²SCAN+rVV10": [-10.1, -6.1, -3.3], "optB88-vdW": [-10.1, -6.1, -3.3], "RPBE": [-8.9, -5.1, -2.4], "range": [1.2, 1.0, 0.9], "range_without_RPBE": [1.1, 0.9, 0.8]}}, "from_the_gas": {"about": "Of an ideal gas that is trapped at every collision, and then either leaves or takes this step, on 15 sites a nm².", "collisions_per_site_and_s_at_10_Pa": [15000.0, 14000.0, 13000.0], "log10_chance_per_collision": {"rev-vdW-DF2": [0.0, 0.0, -0.1], "r²SCAN+rVV10": [0.0, 0.0, 0.0], "optB88-vdW": [0.0, 0.0, -0.1], "RPBE": [-6.8, -6.3, -5.9], "range": [6.8, 6.3, 5.9], "range_without_RPBE": [0.0, 0.0, 0.1]}}}, "in_rev-vdW-DF2": {"apart": {"CH2NH*": "C to 1 Al; N to 1 Al and 1 Ti", "CH2*": "C to 2 Al and 1 Ti", "NH*": "N to 2 Al and 1 Ti"}, "along_the_path": {"before": {"eV_against_the_top_on_the_structures_mesh": -0.75, "parting_C1–N4_Å": 1.51, "bonded": "C to 1 Ti; N to 2 Al"}, "top": {"eV_against_the_top_on_the_structures_mesh": 0.0, "parting_C1–N4_Å": 1.88, "bonded": "C to 2 Al and 1 Ti; N to 2 Al and 1 Ti"}, "after": {"eV_against_the_top_on_the_structures_mesh": -2.12, "parting_C1–N4_Å": 3.45, "bonded": "C to 2 Al; N to 2 Al and 1 Ti"}}, "at_the_top": {"bonds_to_the_slab_Å": {"C1–Ti(s)": [2.24], "C1–Al(s)": [2.4, 2.4], "N4–Al(s)": [1.93, 1.93], "N4–Ti(s)": [2.47]}, "own_bonds_Å": {"C1–H2": 1.11, "C1–H3": 1.11, "C1–N4": 1.88, "N4–H5": 1.03}, "bader_charge_e": -1.93, "bader_charges_e": {"C1": -0.68, "H2": 0.0, "H3": -0.0, "N4": -1.63, "H5": 0.38}, "work_function_eV": {"clean": 4.3, "with_it": 3.92}, "d_band_centre_of_the_bonded_atoms_when_clean_eV": 1.23, "largest_move_of_a_slab_atom_Å": 0.16, "wavenumbers_cm-1": "577i 186 194 375 422 468 578 642 864 866 1022 1350 2839 2872 3376", "structure_Å": "C1 0.00 0.00 0.99; H2 0.88 0.12 1.66; H3 -0.88 0.12 1.66; N4 0.00 -1.87 0.88; H5 0.00 -1.97 1.90; Ti(s) 0.00 -0.52 -1.19; Al(s) 1.38 1.67 -0.03; Al(s) -1.38 1.67 -0.03; Al(s) -1.50 -2.72 0.01; Al(s) 1.50 -2.72 0.01"}}, "notes": ["No barrier was sought between the gas and its adsorbed state."], "run_times": ["a search for a fragment's poses with the learned potential PET-MAD (89 atoms): 241 s on 16 vCPUs (Intel Xeon).", "a search for a step's saddles with the learned potential PET-MAD (89 atoms): 378 s on 16 vCPUs (AMD EPYC).", "rev-vdW-DF2 search for a saddle and its ends in our DFT code, with the learned potential PET-MAD choosing the steps, 2 runs (89 atoms): 363 to 1,277 s each on 16 vCPUs (AMD EPYC, Intel Xeon).", "rev-vdW-DF2 relaxation of a slab in our DFT code (84 atoms): 22 s on 16 vCPUs (AMD EPYC).", "rev-vdW-DF2 single point on a slab in our DFT code, with a search for lower electronic states, 3 runs (84 to 89 atoms): 16 to 316 s each on 16 vCPUs (AMD EPYC).", "r²SCAN+rVV10 single point on a slab in our DFT code, with a search for lower electronic states, 2 runs (84 to 89 atoms): 87 to 148 s each on 16 vCPUs (AMD EPYC).", "optB88-vdW single point on a slab in our DFT code, with a search for lower electronic states, 2 runs (84 to 89 atoms): 23 to 39 s each on 16 vCPUs (AMD EPYC).", "RPBE single point on a slab in our DFT code, with a search for lower electronic states, 2 runs (84 to 89 atoms): 21 to 56 s each on 16 vCPUs (AMD EPYC, Intel Xeon).", "searches for saddles and their ends with a learned potential, and not DFT (89 atoms): 14 s on one shared H100.", "rev-vdW-DF2 force constants of an adsorbate by finite differences in our DFT code (89 atoms): 382 s on 16 vCPUs (AMD EPYC)."]}